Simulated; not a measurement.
{"formula": "CaYCo4P4", "space_group": "P4/mmm", "property": "relaxed structure and formation energy", "method": {"name": "r²SCAN", "program": "dft", "known_error": "On magnetic metals in our tests, it missed measured formation enthalpies by 0.08 eV per atom and volumes by 2% on average. Its competing phases and elements may have used any of our builds. Put on one zero, their energies agreed within 0.13 meV per atom in nine of ten, but about one magnetic run in fifty ended in another state."}, "notes": ["A learned potential took the relaxation's first steps, and DFT finished it. No distortion of lower symmetry was looked for, except any that an order of spins or orbitals brings, so the crystal may be unstable against one.", "The hull is built from a list of measured and predicted phases of these elements, in the same method. Most of those were relaxed by a learned potential and then loosely by DFT, which in a few left the potential's cell as it was.", "In our tests the cohesive energies of 22 transition metals missed by 0.4 eV per atom on average, and a compound carries its elements' errors in proportion.", "The states at the Fermi level are averaged over about 0.1 eV.", "A label such as P1 counts that element's sites, in the structure's order.", "Our list of phases has no other structure of this formula, so none was compared.", "r²SCAN puts the magnetic metals Cr, Fe and Co too low in energy beside many of their compounds, so one that has been made can seem unstable, most of all where that element is among its competing phases. In our tests, the formation energies of CoSb, Co₂P, Zr₂Co, HfCo₂, FeGe, FeSi and Cr₃Si lay about 0.1 to 0.2 eV per atom above measured ones, but those of Pt's alloys with Cr or Fe (CrPt₃, FePt, FePt₃ and Fe₃Pt) lay about as far below.", "r²SCAN can give a metal moments that are too large, or that the real one lacks, and can choose the wrong order."], "values": {"formation_energy_eV_per_atom": -0.944, "energy_above_hull_meV_per_atom": 0, "cohesive_energy_eV_per_atom": 4.81, "band_gap_eV": 0.0, "states_at_fermi_level_per_eV_per_atom": 0.37, "unenhanced_sommerfeld_coefficient_mJ_per_K2_per_mol_of_atoms": 0.88, "density_g_per_cm3": 5.86, "volume_Å3_per_atom": 13.85, "magnetic_order": "ferromagnetic", "kind_of_order_is_decided_in_this_method": true, "net_moment_μB_per_formula_unit": 3.06, "dimensions_of_bonding": 3, "is_polar": false, "nearest_neighbours_Å": {"Co–P": 2.21, "Ca–P": 2.98, "Y–P": 2.98}, "neighbours": {"Ca": "8 P at 2.98 Å [2 more P at 3.47 Å]", "Y": "8 P at 2.98 Å and 8 Co at 3.02 Å [2 more P at 3.46 Å]", "Co": "4 P (2 at 2.21 and 2 at 2.23 Å), 4 Co at 2.72 Å and 2 Y at 3.02 Å [CoP₄ tetrahedron, angles 105 to 120°]", "P1": "4 Co at 2.21 Å, 1 P at 2.44 Å and 4 Y at 2.98 Å", "P2": "4 Co at 2.23 Å, 1 P at 2.47 Å and 4 Ca at 2.98 Å"}, "shortest_distances_of_other_pairs_Å": {"Ca–Co": 3.05, "Ca–Ca": 3.84, "Y–Y": 3.84}, "lowest_mixture_of_other_formulas": [{"formula": "Ca3YCo8P8", "space_group": "P4/mmm", "share_of_atoms": 0.5, "formation_energy_eV_per_atom": -0.901, "structure_is_by_analogy": true}, {"formula": "CaY3Co8P8", "space_group": "P4/mmm", "share_of_atoms": 0.5, "formation_energy_eV_per_atom": -0.989, "structure_is_by_analogy": true}], "energy_above_that_mixture_meV_per_atom": 0}, "structure": {"cell": {"a": 3.84, "c": 9.391}, "sites": [["Ca", "1a", 0, 0, 0], ["Y", "1d", 0.5, 0.5, 0.5], ["Co", "4i", 0, 0.5, 0.2524], ["P", "2g", 0, 0, 0.3698], ["P", "2h", 0.5, 0.5, 0.1315]], "relaxed_in": "r²SCAN", "before_relaxation": {"source": "a guess, made by putting other elements into another crystal's structure, and relaxing or resizing it with learned potentials", "space_group": "P4/mmm", "cell": {"a": 3.832, "c": 9.474}, "sites": [["Ca", "1a", 0, 0, 0], ["Y", "1d", 0.5, 0.5, 0.5], ["Co", "4i", 0, 0.5, 0.254], ["P", "2g", 0, 0, 0.3725], ["P", "2h", 0.5, 0.5, 0.1345]]}}, "notes_on_the_results": {"notes": ["Through its 8 P, Ca shares faces with 4 Ca, edges with 4 Ca and 8 Co, and corners with 16 Co. Through its 8 P, Y shares faces with 4 Y, edges with 4 Y and 8 Co, and corners with 16 Co. Through its 4 P, Co shares edges with 2 Ca, 2 Y and 4 Co, and corners with 4 Ca, 4 Y and 4 Co (Co–P–Co 119 to 120°).", "The formation energy is relative to fcc Ca, hcp Y (ferromagnetic in r²SCAN, unlike the real metal; the moments lower that metal by about 40 meV per Y atom), ferromagnetic fcc Co (lower in r²SCAN than its usual form) and black P (measured enthalpies usually start from red P or else from white P, which lies higher).", "The relaxed crystal is itself among the listed phases, one built by analogy with a form of LaPrCo₄P₄."]}, "run_times": {"relaxation_and_ground_state": ["The learned potential PET-OMat, first guess at the structure, which DFT may not use (10 atoms): 9 s on 4 vCPUs (Intel Xeon).", "r²SCAN single point, 9 runs (10 atoms): from 10 s (72 k-points, spin-polarised) to 40 s (648 k-points, spin-polarised) on 4 vCPUs (AMD EPYC), summing to 3.1 min.", "r²SCAN single point, 8 runs (20 atoms, spin-polarised): from 13 s (196 k-points, light settings) to 21 s (147 k-points, light settings) on 16 vCPUs (AMD EPYC), summing to 2.3 min.", "r²SCAN relaxation, 3 runs (spin-polarised): from 12 s (10 atoms, 294 k-points, 5 steps) to 40 s (20 atoms, 128 k-points, 6 steps) on 16 vCPUs (AMD EPYC), summing to 66 s.", "r²SCAN single point, 2 runs (10 atoms, 294 k-points, spin-polarised, light settings): 41 to 44 s each on 4 vCPUs (AMD EPYC).", "r²SCAN single point (20 atoms, 196 k-points, spin-polarised, light settings): 13 s on 16 vCPUs (AMD EPYC).", "r²SCAN single point with band energies (10 atoms, 648 k-points, bands at 160 k-points, spin-polarised): 16 s on 16 vCPUs (AMD EPYC).", "Together these used 81 vCPU-minutes."]}}